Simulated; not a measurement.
{"formula": "HfSi2", "space_group": "P6_222", "property": "optical response and colour of a metal", "method": {"name": "r²SCAN", "program": "dft", "known_error": "In our tests on 21 metals, its reflectance near 633 nm missed the measured one by 4 percentage points in the median, but by 19 to 28 in copper, TiN and AuAl₂, and in an earlier test by 38 in VN."}, "notes": ["The spectrum is that of independent particles, without local fields or spin–orbit coupling. The free electrons' damping isn't calculated, but taken as 0.1 eV. The transitions between bands are smeared by 0.1 eV, and their lifetimes, which would smooth peaks and dips, are left out.", "A reflectance is a flat surface's at normal incidence, and the colour is that of its mirror reflection in daylight. They and ε are means over polarisations. The film is free-standing and has that mean ε, and the sunlight is AM1.5G. The sphere is far smaller than the wavelength, and a value for a range is a mean over photon energy. The dip is the lowest clear local minimum from 390 to 750 nm, and its place is only rough.", "The lowest plasmon is taken as the first energy at which ε₁ rises through zero with an ε₂ under 2, or under 5 if that zero is sharp. The strongest peak of energy loss can lie far higher. Over 8 eV ε₁ often grazes zero, so the plasmon can be many eV wide, and another zero could have counted. Its energy hasn't been tested against measurement."], "caution": "The crystal's structure or ground state is in some doubt; see the notes after the results.", "structure": {"cell": {"a": 4.935, "c": 6.83}, "sites": [["Hf", "3c", 0.5, 0, 0], ["Si", "6i", 0.1585, 0.317, 0]], "relaxed_in": "r²SCAN", "starting_structure": "a calculated one from the Alexandria database"}, "values": {"unscreened_plasma_energy_of_free_electrons_eV": 5.35, "least_unscreened_plasma_energy_over_polarisations_eV": 4.78, "polarisation_of_plasmon_and_onset": "across c", "lowest_plasmon_eV": 19.21, "interband_onset_eV": null, "reflectance_percent": {"450 nm": 50, "550 nm": 52, "633 nm": 50, "650 nm": 50}, "permittivity_at_633_nm": {"ε1": 8.5, "ε2": 21}, "dip_in_reflectance": {"wavelength_nm": 660, "reflectance_percent": 50}, "interband_ε2": {"0.5 eV": 43, "0.75 eV": 29, "1 eV": 22, "1.25 eV": 20, "1.5 eV": 21, "2 eV": 21, "3 eV": 21, "5 eV": 16}, "colour_CIELAB": {"L*": 78, "a*": -3, "b*": 2, "C*": 4}, "sunlight_absorbed_by_an_opaque_piece_percent": 43, "daylight_through_a_10_nm_film_percent": 19, "width_of_hyperbolic_range_eV": 0.0, "absorption_of_a_small_sphere_in_water_um2_per_um3": {"400 to 700 nm": 10, "700 to 1350 nm": 5.9}, "mean_interband_ε2_from_800_to_2500_nm": 25}, "measured": ["Measured on HfSi2 (Cmcm): plasma energy 1.5 eV (Drude parameters from optical data collated by Nava et al.)."], "ground_state": {"method": "r²SCAN", "program": "dft", "energy_above_hull_meV_per_atom": 112, "magnetic_order": "none"}, "notes_on_the_results": {"notes": ["The free electrons' plasma energy is 5.35 eV (5.6 across c and 4.8 along c). The plasmon is given for light polarised across c, where the crystal conducts best. That polarisation's ε₁ first rises through zero at 1.33 eV, but with an ε₂ of 21 that is too damped to count as a plasmon. The lowest zero that is sharp, or has little loss, is the plasmon at 19.21 eV.", "For light polarised across c, the ε₂ of the transitions between bands is already over 1 at 0.3 eV, the lowest energy that is looked at, so no onset is given. A clear window, in which it stays under 1 just above the plasmon, is looked for only where the plasmon lies under 5 eV.", "At 633 nm, depending on the polarisation, it reflects 52% across c and 47% along c, a contrast of 5 points.", "The absorption of a small sphere of it in water has no strong, clear peak between 0.5 and 5 eV, but rises to 34 μm² per μm³ by 5 eV. The sphere's plasmon needs ε₁ near −3.5 and a small ε₂.", "From 3.20 eV to 3.66 eV, ε₁ is negative for one polarisation and positive for another, and that is the widest of several such stretches. But to count as hyperbolic it has to be larger in size than ε₂ in both, and no such range is 0.05 eV wide. Within that stretch it comes nearest at 3.56 eV, where ε is −0.50 + 16i across c and 3.0 + 21i along c.", "The remaining notes are on the crystal's structure and ground state.", "Another structure of this formula, a measured one (COD 1538646) in space group Cmcm, lies 102 meV per atom below the crystal."]}, "run_times": {"this_property": ["r²SCAN single point with independent-particle optics (9 atoms, 567 k-points, 112 bands, k·p interpolation between the k-points): 72 s on 4 vCPUs (AMD EPYC)."]}}